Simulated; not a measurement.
{"formula": "Sr2BiIrO6", "space_group": "R-3", "property": "effective masses", "method": {"name": "r²SCAN without spin–orbit coupling or phonons, as the bare bands' conductivity masses, averaged over each edge's carriers at 300 K", "program": "The DFT code and BoltzTraP2 26.3.1", "known_error": "We have no test on magnets or on bands as narrow as its electrons', whose masses depend strongly on the functional, and whose real carriers often hop as small polarons."}, "notes": ["A carrier's mass is the harmonic mean over directions.", "The distance to the next band is the least at one k-point, among the states within 0.1 eV of the edge.", "The moments are held in their order, which a real crystal may have lost at 300 K. Another order, even of nearly the same energy, can halve or double a heavy mass.", "The remaining notes are on the crystal's structure and ground state.", "With spin–orbit coupling a gap in r²SCAN is usually too narrow, so it needn't be nearer the real one than the gap without.", "The magnetic orders were compared without spin–orbit coupling, which is strong on Ir, and can change which is lowest.", "r²SCAN can choose the wrong magnetic order, or give one to a crystal that really has none."], "caution": "Some of these results are doubtful; see the notes after them.", "structure": {"cell": {"a": 5.995, "c": 13.779}, "sites": [["Sr", "6c", 0, 0, 0.2599], ["Bi", "3a", 0, 0, 0], ["Ir", "3b", 0, 0, 0.5], ["O", "18f", 0.0343, 0.432, 0.2475]], "relaxed_in": "r²SCAN", "starting_structure": "a calculated one, made by putting other elements into a structure from the Materials Project or the Crystallography Open Database and relaxing it with the learned potential PET-OMat"}, "values": {"electron_mass_mₑ": 6.6, "electron_masses_by_direction_mₑ": {"in the ab plane": 5.4, "along c": 12}, "electron_density_of_states_mass_mₑ": 13, "effective_density_of_conduction_states_at_300_K_per_cm3": 1.1e+21, "distance_to_the_next_conduction_band_of_its_spin_eV": 0.0, "hole_mass_mₑ": 2.5, "hole_masses_by_direction_mₑ": {"in the ab plane": 1.9, "along c": 7.2}, "hole_density_of_states_mass_mₑ": 6.2, "effective_density_of_valence_states_at_300_K_per_cm3": 3.8e+20, "distance_to_the_next_valence_band_of_its_spin_eV": 0.35}, "ground_state": {"method": "r²SCAN", "program": "dft", "energy_above_hull_meV_per_atom": 52, "magnetic_order": "antiferromagnetic"}, "notes_on_the_results": {"notes": ["Spin–orbit coupling, which is left out, takes much of r²SCAN's gap, so the real masses may be far from these, and even several times lighter.", "Two bands of one spin meet at the conduction bottom.", "The gap of these bands, 0.17 eV, is well under HSE06's, 1.27, but HSE06 can overstate the gaps of such compounds, so either may be the nearer.", "The real crystal may be a metal, without these band edges.", "The magnetic cell is twice as large as the crystal's primitive cell. That folds the bands, so the next band can be the same one, brought from another wavevector.", "The remaining notes are on the crystal's structure and ground state.", "Without a U, the gap in r²SCAN of a compound with moments on an open d shell can be several times too narrow."]}, "run_times": {"this_property": ["r²SCAN single point with band energies, 6 runs (20 atoms, 392 k-points, spin-polarised): from 18 s (bands at 1 k-point) to 74 s (bands at 259 k-points) on 16 vCPUs (AMD EPYC), summing to 5.1 min.", "BoltzTraP2, band interpolation and Boltzmann transport (20 atoms, 10 bands, 525 irreducible k-points): 6 s on 4 vCPUs (Intel Xeon).", "Together these used 81 vCPU-minutes."]}}